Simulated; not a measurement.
{"formula": "ZrMo2O8", "space_group": "Pmn2_1", "property": "core-level binding energy in X-ray photoemission", "of": {"line": "O 1s"}, "method": {"name": "HSE06 without the valence electrons' spin–orbit coupling, with a core electron taken out of one atom in a supercell of 44 atoms, and the valence electrons relaxed (ΔSCF)", "program": "dft", "known_error": "In our tests without moments, this calculation in HSE06 missed 25 measured lines of B to Ti by 0.45 eV on average, mostly on the low side."}, "notes": ["The hole leaves the supercell charged. The DFT code adds 0.65 eV for its periodic images, with the electrons' permittivity of 3.3 to 3.6 that it gives in r²SCAN.", "Counted from the valence band's top, an energy tells as much of that top as of the atom's charge, and a spectrum that is counted from the Fermi level would lie higher.", "The sites of O are numbered as the structure lists them, and a value without a site is the mean over its atoms.", "The energies are the calculation's own, with no measured line to set their scale. In the supercell, the DFT code's search for a lower state of the electrons was off. Satellites, vibrations and surfaces are left out.", "The remaining notes are on the crystal's structure and ground state.", "A real form can lie above another if it is made at high pressure or temperature. DFT can also misrank two forms, as r²SCAN puts rutile above anatase, and hcp Co above bcc.", "In a wide-gap oxide of Ti, V, Nb, Ta, Mo or W, the gap in r²SCAN is typically 0 to 15% below the measured edge of absorption, by our tests."], "caution": "The crystal's structure or ground state is in some doubt; see the notes after the results.", "structure": {"cell": {"a": 5.908, "b": 7.342, "c": 9.194}, "sites": [["Zr", "2a", 0, 0.2389, 0], ["Mo", "2a", 0, 0.078, 0.4012], ["Mo", "2a", 0, 0.5459, 0.676], ["O", "2a", 0, 0.1268, 0.2119], ["O", "2a", 0, 0.2756, 0.4991], ["O", "2a", 0, 0.3494, 0.7951], ["O", "2a", 0, 0.7238, 0.7929], ["O", "4b", 0.2433, 0.9453, 0.447], ["O", "4b", 0.2455, 0.4196, 0.0725]], "relaxed_in": "r²SCAN", "starting_structure": "a calculated one from the Materials Project"}, "values": {"binding_energy_from_the_valence_band_top_eV": 526.55, "binding_energy_from_the_valence_band_top_by_site_eV": {"O1": 526.62, "O2": 526.6, "O3": 526.41, "O4": 526.54, "O5": 526.66, "O6": 526.44}, "counted_from": "the valence band's top"}, "ground_state": {"method": "r²SCAN", "program": "dft", "energy_above_hull_meV_per_atom": 8, "magnetic_order": "none"}, "notes_on_the_results": {"notes": ["The same calculation in plain r²SCAN gives a mean of 527.93 eV. Part of that difference is the core's own, and alike in all of the element's crystals.", "The remaining notes are on the crystal's structure and ground state.", "The crystal lies 8 meV per atom above another structure of this formula, a measured one (COD 1540280) in space group C2/c."]}, "run_times": {"this_property": ["HSE06 single point (22 atoms, 18 k-points): 28 s on 16 vCPUs (AMD EPYC).", "r²SCAN DFPT permittivity and Born charges with their ground state (22 atoms, 24 k-points, further k-points of its own for the field's response): 10 s on 16 vCPUs (AMD EPYC).", "pydefect, image-charge correction: 1 s on 4 vCPUs (AMD EPYC).", "HSE06 ΔSCF core-level binding energy from a ground state and a spin-polarised core-hole run, 6 runs (44 atoms, 9 k-points): 16 to 43 min each on 16 vCPUs, summing to 2.3 h.", "r²SCAN single point (22 atoms, 18 k-points): 19 s on 4 vCPUs (Intel Xeon).", "r²SCAN ΔSCF core-level binding energy from a ground state and a spin-polarised core-hole run, 6 runs (44 atoms, 9 k-points): 38 to 58 s each on 16 vCPUs (AMD EPYC), summing to 4.5 min.", "Together these used 38 vCPU-hours."]}}